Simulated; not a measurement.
{"formula": "Cs2SnBr6", "space_group": "Fm-3m", "property": "relaxed structure and ground state", "method": {"name": "vdW-DF-cx", "program": "VASP 6.6.1", "in_general": "The crystal is relaxed with density functional theory in VASP, a plane-wave PAW code, using vdW-DF-cx, a nonlocal van der Waals functional, with spin. DFT starts from a learned potential's guess (PET-MAD or PET-OMat) where that lies near the starting structure, and from the starting structure too where the guess goes far. A few collinear magnetic orders are tried wherever a moment survives, and the relaxation keeps the starting symmetry unless such an order lowers it. All this is at 0 K, for perfectly ordered crystals, without zero-point energy, spin–orbit coupling or a Hubbard U. VASP gives the energies, forces and stresses, and our own optimiser moves the atoms and the cell, with the stress corrected for the finite cutoff."}, "values": {"volume_Å3_per_atom": 34.94, "density_g_per_cm3": 4.56, "formation_energy_eV_per_atom": -1.303, "band_gap_eV": 1.19, "least_direct_gap_eV": 1.19, "magnetic_order": "none"}, "structure": {"cell": {"a": 10.795}, "sites": [["Cs", "8c", 0.25, 0.25, 0.25], ["Sn", "4a", 0, 0, 0], ["Br", "24e", 0.2442, 0, 0]], "relaxed_in": "vdW-DF-cx", "starting_structure": "a calculated one from the Materials Project", "before_relaxation": {"space_group": "Fm-3m", "cell": {"a": 10.986}, "sites": [["Cs", "8c", 0.25, 0.25, 0.25], ["Sn", "4a", 0, 0, 0], ["Br", "24e", 0.2394, 0, 0]]}}, "notes_on_the_results": {"notes": ["Relaxed Cs₂SnBr₆: space group Fm-3m, 9 atoms in the primitive cell, 34.94 Å³ per atom, 4.56 g/cm³", "Neighbours: Cs has 12 Br at 3.82 Å [CsBr₁₂ cuboctahedron]. Sn has 6 Br at 2.64 Å [SnBr₆ octahedron]. Br has 1 Sn at 2.64 Å and 4 Cs at 3.82 Å.", "Formation energy: −1.303 eV per atom, from bcc Cs (space group Im-3m), white Sn (space group I4_1/amd; vdW-DF-cx puts this form 56 meV per atom lower than grey Sn) and solid Br₂ (space group Cmce).", "Magnetism: no moments survive from a start with parallel spins.", "Band gap (vdW-DF-cx): 1.19 eV, direct, at Γ."]}, "run_times": {"this_calculation": ["VASP, vdW-DF-cx single point (9 atoms, 16 k-points, spin-polarised, light settings): 32 s on 16 vCPUs (AMD EPYC).", "The learned potential PET-OMat, finite-difference Hessian to precondition DFT's relaxation, 2 runs (9 atoms): 12 to 13 s each on 4 vCPUs (AMD EPYC).", "VASP, vdW-DF-cx relaxation, 2 runs (9 atoms): 1.9 min (4×4×4 k-mesh, 3 steps) and 2.4 min (16 k-points, 4 steps) on 16 vCPUs (AMD EPYC).", "VASP, vdW-DF-cx single point with band energies (9 atoms, 3×3×3 k-mesh, bands at 22 k-points): 69 s on 16 vCPUs (AMD EPYC).", "Together these used 98 vCPU-minutes."]}}